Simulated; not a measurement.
{"formula": "Ca3Co2Te2O12", "space_group": "P1", "property": "altermagnetism and spin splitting", "method": {"name": "r²SCAN+U (U = 2.3 eV on Co)", "program": "dft", "known_error": "Its classing of a given order agreed with a second analysis for all 137 antiferromagnets in our tests, so it is as sure as the calculated order and structure."}, "notes": ["These values belong to the calculated collinear order, which may well not be the real one, and another order would have others.", "The values leave out spin–orbit coupling.", "The remaining notes are on the crystal's structure and ground state.", "In our tests on oxides, the gap in r²SCAN with a U missed measured ones by 0.5 eV on average, and was about as often too wide as too narrow.", "r²SCAN+U can choose the wrong magnetic order, or give one to a crystal that really has none."], "values": {"is_altermagnet": false, "largest_spin_moment_within_a_sphere_μB": 2.97}, "structure": {"cell": {"a": 5.344, "b": 5.434, "c": 7.742, "alpha": 90.49, "beta": 90.75, "gamma": 92.08}, "sites": [["Ca", "1a", 0, 0, 0], ["Ca", "1a", 0.0143, 0.9097, 0.4969], ["Ca", "1a", 0.4925, 0.4024, 0.4992], ["Co", "1a", 0.511, 0.9481, 0.7592], ["Co", "1a", 1.0006, 0.4518, 0.2353], ["Te", "1a", 0.0101, 0.4568, 0.7534], ["Te", "1a", 0.5072, 0.9412, 0.2426], ["O", "1a", 0.092, 0.432, 0.9894], ["O", "1a", 0.2102, 0.1762, 0.7024], ["O", "1a", 0.2288, 0.1493, 0.2871], ["O", "1a", 0.2912, 0.6621, 0.301], ["O", "1a", 0.2983, 0.6718, 0.6949], ["O", "1a", 0.422, 0.9272, 0.0058], ["O", "1a", 0.5858, 0.9729, 0.4866], ["O", "1a", 0.7213, 0.2338, 0.7829], ["O", "1a", 0.7262, 0.2359, 0.2104], ["O", "1a", 0.8064, 0.7634, 0.2171], ["O", "1a", 0.8291, 0.7509, 0.7801], ["O", "1a", 0.9244, 0.4675, 0.5092]], "relaxed_in": "r²SCAN+U (U = 2.3 eV on Co)", "starting_structure": "a calculated one from the Alexandria database"}, "ground_state": {"method": "r²SCAN+U", "program": "dft", "energy_above_hull_meV_per_atom": 97, "magnetic_order": "antiferromagnetic", "kind_of_order_is_decided_in_this_method": false}, "notes_on_the_results": {"notes": ["In the calculated order, spins are opposed in all of the Co1–Co2 pairs at 5.19 Å and in half at 5.31 Å. An element's sites are numbered as they come in the structure. The real crystal's pattern can be another.", "It isn't an altermagnet, since a translation takes one spin's atoms to the other's, which makes the two spins' bands the same at every k-point. None of the orders that were searched is one."]}}